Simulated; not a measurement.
{"material": "amorphous As₃₀Te₅₉Se₁₁", "nominal_atomic_percent": {"As": 30.0, "Se": 11.0, "Te": 59.0}, "how_its_cells_were_made": "A learned potential (a NEP) cooled 6 melts of about 100 atoms (starting temperature 1200 K) at 0.7 K/ps, under 0.3 GPa, and another, PET-MAD, annealed them. VASP, in r²SCAN+rVV10 without spin, then relaxed each glass's atoms and volume at 0 K. The melts were cooled under a load, which was chosen to bring six trial glasses near their measured densities. So fast a quench leaves more disorder than a real glass has, and the composition may really crystallise or unmix.", "cell": "Number 2 of 6. One cell's values scatter about the glass's.", "atoms_in_the_cell": {"As": 30, "Se": 11, "Te": 59}, "structure": {"method": "A learned potential's quench, last relaxed in r²SCAN+rVV10 by our DFT code.", "cubic_cell_side_angstrom": 14.889, "positions_angstrom": {"As": [[8.78, 9.99, 2.31], [13.35, 2.05, 8.9], [3.74, 12.36, 3.8], [14.62, 9.24, 8.83], [5.76, 12.06, 7.06], [10.33, 7.42, 12.03], [5.7, 2.46, 2.6], [7.81, 8.51, 13.89], [14.17, 14.63, 11.23], [5.38, 7.72, 11.11], [6.87, 9.81, 6.71], [2.71, 0.19, 13.15], [9.85, 14.47, 2.64], [8.95, 6.51, 1.47], [5.19, 1.07, 6.33], [3.47, 14.01, 1.94], [2.47, 4.77, 5.56], [13.63, 13.32, 9.21], [11.53, 11.39, 10.99], [13.75, 4.52, 5.71], [12.14, 14.74, 1.61], [1.87, 10.63, 0.28], [9.62, 12.34, 14.3], [14.86, 2.67, 12.53], [14.14, 5.57, 7.91], [3.36, 4.48, 12.03], [2.24, 5.74, 3.29], [14.66, 10.39, 11.08], [12.73, 10.34, 7.62], [9.67, 2.11, 3.1]], "Se": [[7.71, 12.98, 8.16], [7.74, 11.41, 0.62], [10.87, 9.97, 9.1], [0.76, 3.08, 5.51], [0.3, 3.76, 9.1], [10.24, 8.58, 1.04], [1.98, 1.85, 11.47], [4.11, 6.67, 12.9], [6.74, 7.46, 0.91], [12.73, 9.71, 12.32], [3.54, 1.36, 4.6]], "Te": [[2.26, 13.99, 5.28], [10.34, 5.25, 4.9], [5.42, 3.46, 9.88], [1.14, 8.28, 3.19], [9.09, 11.27, 11.94], [11.9, 8.12, 6.42], [12.22, 14.08, 12.95], [10.85, 11.32, 3.26], [8.06, 6.21, 12.55], [0.52, 12.23, 2.0], [1.54, 8.74, 12.16], [11.19, 6.4, 9.77], [7.96, 3.13, 1.36], [7.11, 0.55, 8.91], [11.34, 14.51, 8.85], [1.48, 3.23, 1.38], [12.02, 5.66, 2.77], [14.51, 8.14, 0.94], [10.79, 3.71, 10.3], [5.06, 3.01, 13.47], [11.14, 3.5, 13.14], [0.43, 11.36, 5.33], [3.6, 2.36, 8.13], [1.34, 11.13, 7.95], [1.34, 6.79, 6.93], [4.53, 8.6, 6.79], [0.64, 6.32, 11.04], [1.12, 13.12, 12.33], [10.03, 14.46, 5.27], [7.94, 6.48, 8.38], [1.02, 4.97, 13.58], [10.06, 0.33, 11.57], [5.82, 0.17, 1.37], [8.68, 2.33, 7.5], [9.65, 11.73, 5.75], [6.87, 2.89, 5.41], [5.21, 5.88, 8.2], [4.48, 11.62, 10.47], [4.33, 4.27, 0.98], [12.0, 6.08, 13.61], [12.14, 2.68, 6.61], [0.24, 0.27, 8.04], [6.2, 12.79, 4.54], [11.63, 2.9, 1.56], [8.69, 14.81, 14.14], [4.75, 6.23, 3.54], [8.28, 6.91, 3.97], [5.63, 9.68, 12.89], [13.0, 13.16, 5.33], [0.14, 1.27, 14.78], [3.51, 9.14, 1.69], [12.93, 12.15, 0.8], [4.9, 14.58, 11.59], [7.54, 9.09, 9.17], [13.81, 0.25, 3.6], [12.95, 8.36, 3.84], [3.66, 14.07, 9.19], [3.86, 12.42, 14.76], [3.49, 9.06, 9.55]]}}, "density": {"method": "The volume that VASP's r²SCAN+rVV10 gave after the learned potential's quench.", "known_error": "It was about 4% under the measured density in 32 chalcogenide glasses and films.", "g_per_cm3": 5.36}, "thermal_conductivity": {"method": "Calculated by the harmonic theory of Allen and Feldman, in r²SCAN+rVV10 without spin, by our plane-wave PAW DFT code. That relaxed the cell's atoms again at its volume, to 0.003 eV/Å, and found its force constants by perturbation theory, at 300 eV and Γ. They were interpolated to 4×4×4 wavevectors. The long-ranged forces of the Born charges are left out in this cell, where the filled and empty levels at that k-point, which may be a defect's, lie within 0.5 eV, and the levels there are smeared by 0.05 eV. A mode's diffusivity sums its couplings to the others by the heat flux, and we gave that sum's delta function a Gaussian's standard deviation of 0.29 meV, which is four spacings of the lower half of the modes. The modes have Bose–Einstein statistics, and the structure is frozen at every temperature. Anharmonicity, the long free paths of sound waves, any electrons' heat and a film's interfaces are left out.", "known_error": "It usually reads low, and it failed its check on changes. For about 35 chalcogenide glasses and films at room temperature, it gave a median of about 0.75 of the measured value, and 0.6 to 1.15 for eight in ten. Most bulk selenides read about 0.7, as did Ge₂Sb₂Te₅, the best-measured film, while one laboratory's films and two Te-rich glasses mostly read high. It followed the changes among bulk Ge–Ga–Se glasses, but among like tellurides it did worse than assuming none. Other temperatures are unchecked, and many such glasses soften or crystallise below 600 K.", "cautions": ["Some of these results are doubtful; see the notes after them."], "at_300_k_w_per_m_k": 0.133, "along_x_y_and_z_at_300_k_w_per_m_k": [0.123, 0.149, 0.125], "by_temperature_w_per_m_k": {"100 K": 0.125, "150 K": 0.13, "200 K": 0.131, "250 K": 0.132, "300 K": 0.133, "400 K": 0.133, "500 K": 0.133, "600 K": 0.133}, "notes_on_the_results": {"cautions": ["In this cell, some interpolated modes away from Γ are imaginary, and are left out."]}}, "run_times": ["r²SCAN+rVV10 relaxation, perturbation theory and Allen–Feldman sums in our DFT code (100 atoms): 3,257 s on 16 vCPUs (AMD EPYC)."]}